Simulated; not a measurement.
{"formula": "C8H5BrCl3N3", "space_group": "P2_1/m", "property": "electric field gradients and quadrupole couplings", "method": {"name": "r²SCAN+rVV10", "program": "dft", "known_error": "In our tests on 74 crystals, 83 quadrupole couplings of various elements lay typically 10% from the measured ones, and within 25% four times in five, though small ones can be far off."}, "notes": ["The gradients are for atoms at rest. Vzz is the tensor's principal value of largest size. A coupling is the size of eQVzz/h, for the isotope's tabulated quadrupole moment Q (Stone, IAEA, INDC(NDS)-0833, 2021). A site's number counts its element's sites in the structure's order.", "Our tests had no ²H, and no ¹⁴N in a molecule. Where water or a CH₃, NH₃ or NH₄ group turns, a measured coupling is an average, and can be far smaller.", "The remaining notes are on the crystal's structure and ground state.", "A measured crystal that otherwise matches it is reported with a distortion to a lower symmetry, which the calculated one lacks.", "In a crystal of molecules, the gap in r²SCAN+rVV10 was typically 35 to 45% narrower than by G₀W₀ in our tests."], "caution": "Some of these results are doubtful; see the notes after them.", "values": {"sites": {"C1": {"Vzz_1e21_V_per_m2": -2.34, "asymmetry": 0.69}, "C2": {"Vzz_1e21_V_per_m2": 2.28, "asymmetry": 0.4}, "C3": {"Vzz_1e21_V_per_m2": 3.17, "asymmetry": 0.63}, "C4": {"Vzz_1e21_V_per_m2": 1.2, "asymmetry": 0.79}, "C5": {"Vzz_1e21_V_per_m2": 2.39, "asymmetry": 0.92}, "C6": {"Vzz_1e21_V_per_m2": -2.75, "asymmetry": 0.05}, "C7": {"Vzz_1e21_V_per_m2": 3.36, "asymmetry": 0.15}, "C8": {"Vzz_1e21_V_per_m2": -2.13, "asymmetry": 0.35}, "H1": {"Vzz_1e21_V_per_m2": 2.89, "asymmetry": 0.08, "isotope": "2H", "quadrupole_coupling_size_MHz": 0.2, "highest_NQR_line_MHz": 0.154}, "H2": {"Vzz_1e21_V_per_m2": 2.75, "asymmetry": 0.06, "isotope": "2H", "quadrupole_coupling_size_MHz": 0.19, "highest_NQR_line_MHz": 0.145}, "H3": {"Vzz_1e21_V_per_m2": 2.65, "asymmetry": 0.04, "isotope": "2H", "quadrupole_coupling_size_MHz": 0.183, "highest_NQR_line_MHz": 0.139}, "H4": {"Vzz_1e21_V_per_m2": 2.78, "asymmetry": 0.04, "isotope": "2H", "quadrupole_coupling_size_MHz": 0.192, "highest_NQR_line_MHz": 0.146}, "N1": {"Vzz_1e21_V_per_m2": -9.48, "asymmetry": 0.23, "isotope": "14N", "quadrupole_coupling_size_MHz": 4.68, "highest_NQR_line_MHz": 3.78}, "N2": {"Vzz_1e21_V_per_m2": 9.05, "asymmetry": 0.74, "isotope": "14N", "quadrupole_coupling_size_MHz": 4.47, "highest_NQR_line_MHz": 4.19}, "N3": {"Vzz_1e21_V_per_m2": -5.32, "asymmetry": 0.48, "isotope": "14N", "quadrupole_coupling_size_MHz": 2.63, "highest_NQR_line_MHz": 2.29}, "Br": {"Vzz_1e21_V_per_m2": 78.4, "asymmetry": 0.04, "isotope": "79Br", "quadrupole_coupling_size_MHz": 585, "highest_NQR_line_MHz": 293}, "Cl1": {"Vzz_1e21_V_per_m2": 40.4, "asymmetry": 0.01, "Vzz_axis": "towards a neighbouring C", "isotope": "35Cl", "quadrupole_coupling_size_MHz": 79.8, "highest_NQR_line_MHz": 39.9}, "Cl2": {"Vzz_1e21_V_per_m2": 39.9, "asymmetry": 0.07, "Vzz_axis": "towards a neighbouring C", "isotope": "35Cl", "quadrupole_coupling_size_MHz": 78.8, "highest_NQR_line_MHz": 39.4}}}, "structure": {"cell": {"a": 7.286, "b": 6.56, "c": 11.15, "beta": 91.38}, "sites": [["C", "2e", 0.0081, 0.25, 0.089], ["C", "2e", 0.1144, 0.25, 0.3217], ["C", "2e", 0.2391, 0.25, 0.2269], ["C", "2e", 0.5594, 0.25, 0.9297], ["C", "2e", 0.7219, 0.25, 0.0119], ["C", "2e", 0.7828, 0.25, 0.3886], ["C", "2e", 0.9069, 0.25, 0.9823], ["C", "2e", 0.9293, 0.25, 0.2962], ["H", "2e", 0.1641, 0.25, 0.4137], ["H", "2e", 0.3857, 0.25, 0.2455], ["H", "2e", 0.433, 0.25, 0.9799], ["H", "4f", 0.4393, 0.6153, 0.1281], ["N", "2e", 0.1876, 0.25, 0.113], ["N", "2e", 0.7032, 0.25, 0.1321], ["N", "2e", 0.8754, 0.25, 0.1783], ["Br", "2e", 0.0116, 0.25, 0.8314], ["Cl", "2e", 0.8743, 0.25, 0.5376], ["Cl", "4f", 0.3556, 0.5254, 0.6287]], "relaxed_in": "r²SCAN+rVV10", "starting_structure": "a measured one from the Crystallography Open Database"}, "ground_state": {"method": "r²SCAN+rVV10", "program": "dft", "energy_above_hull_meV_per_atom": 317, "magnetic_order": "none"}, "notes_on_the_results": {"notes": ["By Löwdin's projections, Cl1's p orbital along the axis of Vzz holds 1.22 electrons, and the two across it 1.94 each on average; Cl2's p orbital along the axis of Vzz holds 1.23 electrons, and the two across it 1.94 each on average. These counts move charge from anions to cations, so they compare only between sites with like neighbours, and to about 0.03 electron. In our tests such counts followed large changes of a gradient, but not always those of about 10%.", "Where the asymmetry is near 1, Vzz's sign and axis say little.", "The remaining notes are on the crystal's structure and ground state.", "Its volume ends 5% smaller than in the measured structure from which it began. The calculation leaves out thermal and zero-point expansion.", "The crystal's relaxation began in space group P2_1 with 40 atoms in the primitive cell, and ended within 0.03 Å of the higher symmetry of space group P2_1/m."]}, "run_times": {"this_property": ["r²SCAN+rVV10 single point with electric field gradients (40 atoms, 72 k-points): 17 s on 16 vCPUs (AMD EPYC).", "r²SCAN+rVV10 single point (40 atoms, 72 k-points): 30 s on 16 vCPUs (AMD EPYC).", "Together these used 13 vCPU-minutes."]}}